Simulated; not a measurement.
{"formula": "La2PtCu3", "space_group": "Pmm2", "property": "plasma frequency and Fermi velocity", "method": {"name": "r²SCAN", "program": "The DFT code and BoltzTraP2 26.3.1", "known_error": "In our tests on 28 metals, its plasma frequencies missed the measured ones by 13% in the median and were mostly too high, most of all in the magnets Fe and FeSn, at 1.7 and 2.6 times the measured."}, "notes": ["BoltzTraP2 interpolated the bands from 276 irreducible k-points. The sums over the Fermi surface are at 300 K, without spin–orbit coupling. The plasma frequency is Drude's, unscreened. All electrons are taken to have one mean free path λ, which isn't calculated. Correlations that make electrons heavier are left out."], "structure": {"cell": {"a": 3.913, "b": 4.287, "c": 7.569}, "sites": [["La", "1a", 0, 0, 0], ["La", "1b", 0, 0.5, 0.4867], ["Pt", "1c", 0.5, 0, 0.3323], ["Cu", "1c", 0.5, 0, 0.6712], ["Cu", "1d", 0.5, 0.5, 0.1469], ["Cu", "1d", 0.5, 0.5, 0.8259]], "relaxed_in": "r²SCAN", "starting_structure": "a calculated one from the Alexandria database"}, "values": {"plasma_frequency_eV": 4.42, "rms_fermi_velocity_1e5_m_per_s": 4.66, "resistivity_times_mean_free_path_1e-16_ohm_m2": 12.8, "lowest_plasma_frequency_eV": 3.79, "highest_plasma_frequency_eV": 4.73, "resistivity_times_mean_free_path_along_best_axis_1e-16_ohm_m2": 11.5, "resistivity_times_mean_free_path_along_worst_axis_1e-16_ohm_m2": 16.0}, "ground_state": {"method": "r²SCAN", "program": "dft", "energy_above_hull_meV_per_atom": 29, "magnetic_order": "none"}, "notes_on_the_results": {"notes": ["The plasma frequency is 4.73 eV along b, 4.68 along c and 3.79 along a, with a root mean square of 4.42. On their own k-mesh, these sums have 0.73 states per eV and atom at the Fermi level.", "The resistivity times λ is 11.5 × 10⁻¹⁶ Ω m² along b, 11.7 along c and 16.0 along a, with a harmonic mean of 12.8."]}, "run_times": {"this_property": ["r²SCAN single point with band energies (6 atoms, 336 k-points, bands at 115 k-points): 23 s on 4 vCPUs (AMD EPYC).", "r²SCAN single point with band energies, 2 runs (6 atoms, 336 k-points): 13 s (bands at 276 k-points) and 15 s (bands at 320 k-points) on 16 vCPUs (AMD EPYC).", "BoltzTraP2, band interpolation and Boltzmann transport, 2 runs (6 atoms, 5 bands): 6 s (115 irreducible k-points) and 7 s (276 irreducible k-points) on 4 vCPUs (Intel Xeon).", "Together these used 9.9 vCPU-minutes."]}}